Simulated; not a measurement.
{"step": "Ti(CH3)Cp2* → Ti(CH3)(Cp)* + (Cp)*", "abbreviations": {"Cp": "cyclopentadienyl, C5H5"}, "face": "Ti₅Si₃(0001)", "about": "Part of a network of reactions for the thermal atomic layer deposition of Ti5Si3 on itself. The slab was cut from the crystal at rev-vdW-DF2's lattice (a = 7.444, c = 5.105 Å), and is 7.7 Å thick, with its lowest 53% of atoms held and Si and Ti outermost. In rev-vdW-DF2 it had the lowest surface energy of 13 endings of 3 low-index faces that aren't polar, each in its smallest cell, at chemical potentials midway between those of the film's equilibria with its two neighbouring solids. It's a magnet in rev-vdW-DF2, with up to 0.3 μB on an atom, and the learned potentials that proposed its structures take no spin. In rev-vdW-DF2's tests of this slab with Cl, CO and an adatom, a finer k-mesh than the energies' moved an energy of adsorption by up to 0.005 eV (0.2%), and more held layers by 0.08 eV (3.8%), where the percentages are of those energies' mean size. The moments lie in the slab's held underside, and the calculated crystal has none. They vary by a few μB a cell with the method and the k-mesh, at little cost in energy. r²SCAN+rVV10 would make the clean slab a stronger magnet, and 10 meV an atom lower than without spin, but that state isn't used.", "method": "Plane-wave PAW DFT in our DFT code. rev-vdW-DF2 made the structures and vibrations, from starts that learned potentials proposed, and r²SCAN+rVV10, optB88-vdW and RPBE are single points on those structures. optB88-vdW is close kin to rev-vdW-DF2, so their agreement shows little, and RPBE has no dispersion, so it binds large fragments too weakly. A star marks what is adsorbed. Each fragment is alone in its cell on a clean face, where a film that grows is crowded and rough. Energies are electronic, with no zero-point energy unless they say so. The slab is Ti54Si36, with its lowest 48 atoms held, in a cell of 1.44 nm² by 25 Å, with a dipole correction. Its k-mesh is 2×2 shifted for structures and 2×2 shifted for energies, which are extrapolated from a Gaussian smearing of 0.2 eV. Each energy had a search for lower electronic states. rev-vdW-DF2's also tested for a magnet, and the other methods have spin only where it found one. Wavenumbers are with the slab held still, so by the reduced mass the stretch of a bond to one of its atoms is too low, by up to about half where that atom is much the lighter. Reactants and products are each at their lowest found, and apart, from runs that aren't among those timed here. Atoms count as bonded within 1.22 times the sum of their covalent radii plus 0.1 Å, and hollows of different stacking aren't told apart.", "search": "The learned potential PET-MAD began 32 scans, and refined the lowest, which it also tried at 24 other places. Another learned potential climbed from 32 copies of the lowest tops. DFT tried 2 of the lowest paths, and a lower one may exist. Moves between sites and conformers are taken to be faster than the step. One calculator jumped between all these structures, which is the likely cause of any warning on its trajectory's energy.", "known_errors": ["Against 15 barriers of small molecules on Ru, Rh, Ir and NiAl, derived from measurements (three are those of functionals that match molecular beams, one of them RPBE), the mean absolute error was 0.41 eV (46% of the mean size) in rev-vdW-DF2, 0.50 (55%) in r²SCAN+rVV10, 0.35 (39%) in optB88-vdW and 0.16 (18%) in RPBE. On average rev-vdW-DF2 put the 7 from the gas 0.56 eV (77%) too low, the 5 splittings on the surface 0.29 eV (31%) too low and the 3 recombinations 0.28 eV (22%) too high. In rev-vdW-DF2, 29 differences between them of over 0.2 eV (0.87 on average) were 58% off, and 86% had the right sign. So rev-vdW-DF2 missed our pass mark (0.2 eV and 25%, with differences under 50% off and 85% right in sign). RPBE met it. Trends between faces are barely tested. No measured case had a halogen, a precursor or a large ligand, or was on Mo or a silicide.", "In all 26 whole reactions that were checked against tabulated enthalpies (of metal halides, carbonyls and RuO₄), all four methods put the way from the gaseous precursor to the film too far uphill, by a mean 1.6 to 1.9 eV a molecule (47% to 57% of the mean size). Their spread doesn't show this error, and how it's shared among the steps is unknown.", "A random 162 steps were searched again on PET-MAD alone, about three times as hard and from another seed. In rev-vdW-DF2 its top was over 0.1 eV lower (about 14% of a typical barrier) in 24, and that much higher in 11. Only 10 of the lower ones were converged saddles that lead to the products, and those were at most 0.5 eV lower.", "As a test of the program alone, VASP made r²SCAN+rVV10 single points on the same structures for 1099 steps of smaller fragments without spin. Its barriers differed from our DFT code's by a mean 0.004 eV (0.6% of their mean size), and by at most 0.03."], "outcome": "The top is a saddle that was converged on DFT's forces, with a negative curvature along its mode. DFT relaxations from its two sides gave the structures before and after it. Those could stop at 0.05 eV/Å, so either may be a shelf and no true minimum. The Ti–C distance is already 2.85 Å in the minimum before this saddle, which is past what counts as a bond. ", "top_above_the_reactants_eV": {"r²SCAN+rVV10": 0.71, "optB88-vdW": 0.66, "RPBE": 0.44}, "reaction_energy_eV": {"rev-vdW-DF2": -0.27, "r²SCAN+rVV10": -0.26, "optB88-vdW": -0.27, "RPBE": -0.43, "range": "0.17 eV, 55% of their mean size (0.01 eV without RPBE)", "signs": "agree"}, "rates": {"about": "By transition-state theory, at kT/h over the highest in free energy of the top and the two sides, with no tunnelling, diffusion or count of equivalent paths. Where two fragments meet, a constant is per site, and is to be multiplied by both coverages. The adsorbate's atoms vibrate harmonically on a rigid slab, with imaginary modes and those under 50 cm⁻¹ raised to that, which understates the entropy of what is loosely bound.", "°C": [200, 300, 400], "forward": {"rev-vdW-DF2_zero_point_change_to_the_top_eV": 0.08, "rev-vdW-DF2_prefactor_over_the_top_at_300_°C_per_s": "6.6e+12", "log10_rate_constant_per_s": {"rev-vdW-DF2": [4.7, 6.1, 7.1], "r²SCAN+rVV10": [4.4, 5.8, 6.9], "optB88-vdW": [4.9, 6.2, 7.2], "RPBE": [7.2, 8.2, 8.9], "range": [2.8, 2.4, 2.0], "range_without_RPBE": [0.5, 0.4, 0.3]}}, "backward": {"rev-vdW-DF2_zero_point_change_to_the_top_eV": 0.04, "rev-vdW-DF2_prefactor_over_the_top_at_300_°C_per_s": "1.2e+13", "log10_rate_constant_per_s": {"rev-vdW-DF2": [2.6, 4.4, 5.7], "r²SCAN+rVV10": [2.3, 4.2, 5.5], "optB88-vdW": [2.7, 4.5, 5.8], "RPBE": [3.3, 5.0, 6.2], "range": [1.0, 0.8, 0.7], "range_without_RPBE": [0.4, 0.3, 0.3]}}}, "in_rev-vdW-DF2": {"apart": {"Ti(CH3)Cp2*": "Ti to 3 Si and 4 Ti; C to 1 Ti (×7); C to 3 Ti (×2)", "Ti(CH3)(Cp)*": "Ti to 3 Si and 3 Ti; C to 1 Ti (×3); C to 3 Ti", "(Cp)*": "C to 2 Ti (×2); C to 1 Ti (×3)"}, "along_the_path": {"before": {"eV_against_the_top_on_the_structures_mesh": -0.39, "parting_Ti1–C6_Å": 2.85, "bonded": "Ti to 3 Si and 3 Ti; C to 1 Ti (×5); H to 1 Ti (×3); C to 2 Ti (×2)"}, "top": {"eV_against_the_top_on_the_structures_mesh": 0.0, "parting_Ti1–C6_Å": 2.98, "bonded": "Ti to 3 Si and 3 Ti; C to 1 Ti (×5); H to 1 Ti (×2); C to 2 Ti (×2)"}, "after": {"eV_against_the_top_on_the_structures_mesh": -0.22, "parting_Ti1–C6_Å": 3.58, "bonded": "Ti to 3 Si and 3 Ti; C to 1 Ti (×4); H to 1 Ti (×2); C to 2 Ti (×2)"}}, "at_the_top": {"bonds_to_the_slab_Å": {"Ti1–Si(s)": [2.6, 2.89, 3.02], "Ti1–Ti(s)": [2.78, 3.02, 3.16], "C2–Ti(s)": [2.21], "H4–Ti(s)": [2.04], "C6–Ti(s)": [2.53], "C8–Ti(s)": [2.29], "C10–Ti(s)": [2.34, 2.52], "C12–Ti(s)": [2.42, 2.43], "C14–Ti(s)": [2.27], "C24–Ti(s)": [2.49], "H25–Ti(s)": [2.08]}, "own_bonds_Å": {"Ti1–C2": 2.38, "C6–C8": 1.4, "C8–C10": 1.45, "C10–C12": 1.49, "C6–C14": 1.45, "C12–C14": 1.47, "Ti1–C16": 2.4, "Ti1–C18": 2.44, "C16–C18": 1.41, "Ti1–C20": 2.43, "C18–C20": 1.42, "Ti1–C22": 2.37, "C20–C22": 1.41, "Ti1–C24": 2.31, "C16–C24": 1.44, "C22–C24": 1.44}, "bader_charge_e": -0.92, "bader_charges_e": {"Ti1": 1.33, "C2": -0.55, "C6": -0.17, "C8": -0.18, "C10": -0.33, "C12": -0.34, "C14": -0.26, "C16": -0.13, "C18": -0.11, "C20": -0.14, "C22": -0.15, "C24": -0.3}, "work_function_eV": {"clean": 4.54, "with_it": 3.66}, "d_band_centre_of_the_bonded_atoms_when_clean_eV": 0.99, "moment_of_the_cell_μB": {"clean": 1.9, "with_it": 1.04}, "largest_move_of_a_slab_atom_Å": 0.34, "wavenumbers_cm-1": "114i 72 90 97 127 134 144 164 184 201 208 223 262 280 286 312 319 334 397 461 497 537 583 598 616 646 665 711 757 766 779 793 808 821 844 868 868 897 908 916 927 977 1007 1017 1029 1041 1051 1090 1122 1185 1202 1216 1218 1293 1315 1318 1358 1370 1398 1404 1418 1431 2628 2635 2909 2997 3003 3013 3015 3046 3120 3121 3137 3141 3153", "structure_Å": "Ti1 0.00 0.00 1.54; C2 0.22 -2.26 2.25; H3 -0.72 -2.70 2.63; H4 0.82 -3.12 1.82; H5 0.84 -2.03 3.13; C6 2.88 -0.05 2.28; H7 1.96 -0.34 2.78; C8 3.42 1.25 2.25; H9 2.91 2.17 2.55; C10 4.78 1.17 1.77; H11 5.50 1.95 2.04; C12 5.18 -0.27 1.72; H13 6.08 -0.59 2.25; C14 3.92 -1.00 1.92; H15 3.89 -2.04 2.30; C16 -1.96 0.39 2.86; H17 -2.92 -0.07 2.63; C18 -1.00 -0.09 3.77; H19 -1.06 -1.02 4.33; C20 0.07 0.84 3.83; H21 0.96 0.76 4.46; C22 -0.22 1.90 2.95; H23 0.38 2.80 2.79; C24 -1.47 1.61 2.30; H25 -2.13 2.42 1.86; Ti(s) 0.18 0.10 -1.23; Ti(s) -1.89 1.90 -0.14; Ti(s) -0.22 -2.65 0.12; Si(s) -1.92 -0.79 -0.01; Si(s) 0.65 2.32 -0.05; Si(s) 2.00 -1.38 -0.26; Ti(s) 2.99 1.05 0.01; Ti(s) 6.01 0.92 -0.21; Ti(s) 4.58 -1.73 -0.12"}}, "doubts": ["Some of these results are doubtful; see the notes after them."], "notes_on_the_results": {"doubts": ["Ti(CH3)Cp2* has no spin in r²SCAN+rVV10, which would make the slab a stronger magnet. Its energy includes rev-vdW-DF2's change with spin less the clean slab's, of -0.02 eV.", "Ti(CH3)Cp2* had the program's warning on its electronic state: unconfirmed state.", "Ti(CH3)Cp2* has a ring that lies on the slab, and holds its Ti by only one carbon, so it's well on the way to splitting.", "Ti(CH3)(Cp)* has no spin in r²SCAN+rVV10, which would make the slab a stronger magnet. Its energy includes rev-vdW-DF2's change with spin less the clean slab's, of -0.03 eV.", "Ti(CH3)(Cp)* had the program's warning on its electronic state: unconfirmed state.", "(Cp)* has no spin in r²SCAN+rVV10, which would make the slab a stronger magnet. Its energy includes rev-vdW-DF2's change with spin less the clean slab's, of -0.02 eV.", "(Cp)* had the program's warning on its electronic state: unconfirmed state.", "The top has no spin in r²SCAN+rVV10, which would make the slab a stronger magnet. Its energy includes rev-vdW-DF2's change with spin less the clean slab's, of -0.01 eV.", "The top had the program's warning on its electronic state: unconfirmed state."]}, "run_times": ["a search for a fragment's poses with the learned potential PET-MAD (115 atoms): 2,542 s on 16 vCPUs (Intel Xeon).", "a search for a step's saddles with the learned potential PET-MAD (115 atoms): 2,106 s on 16 vCPUs (AMD EPYC).", "rev-vdW-DF2 search for a saddle and its ends in our DFT code, with the learned potential PET-MAD choosing the steps, 4 runs (115 atoms): 675 to 5,789 s each on 16 vCPUs (AMD EPYC).", "rev-vdW-DF2 relaxation of a slab in our DFT code (90 atoms): 550 s on 16 vCPUs (Intel Xeon).", "rev-vdW-DF2 single point on a slab in our DFT code, with a search for lower electronic states, 5 runs (90 to 115 atoms): 33 to 2,634 s each on 16 vCPUs (AMD EPYC, Intel Xeon).", "r²SCAN+rVV10 single point on a slab in our DFT code, with a search for lower electronic states, 2 runs (90 to 115 atoms): 217 to 279 s each on 16 vCPUs (AMD EPYC, Intel Xeon).", "optB88-vdW single point on a slab in our DFT code, with a search for lower electronic states, 2 runs (90 to 115 atoms): 1,746 to 2,015 s each on 16 vCPUs (Intel Xeon).", "RPBE single point on a slab in our DFT code, with a search for lower electronic states, 2 runs (90 to 115 atoms): 1,398 to 1,582 s each on 16 vCPUs (AMD EPYC, Intel Xeon).", "searches for saddles and their ends with a learned potential, and not DFT (115 atoms): 41 s on one shared H100.", "rev-vdW-DF2 force constants of an adsorbate by finite differences in our DFT code, 5 runs (115 atoms): 1,473 to 4,250 s each on 16 vCPUs (AMD EPYC, Intel Xeon)."]}